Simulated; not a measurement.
{"material": "amorphous SiO₂/largely crystalline HfO₂ with an oxide layer of 75% Mo and 25% Ti", "family": "dipole layers between amorphous silica and largely crystalline hafnia", "design": {"dopant": "Mo", "codopant": "Ti", "share": 25}, "added_cations_1e14_per_cm2": {"Mo": 5.44, "Ti": 1.81}, "method": "Learned potentials made this structure. NEP89 quenched the two films, and PET-MAD relaxed them, and then, with every mass set to 25 u, melted the middle of the stack at 5000 K, held it at 3200 K for 4.5 ps, cooled it to 1400 K in 9 ps and then to 100 K, and relaxed it. r²SCAN at 500 eV (PAW, Γ point, dipole correction) then relaxed it for up to 12 steps, towards 0.12 eV/Å. Atoms tagged 0 stayed where the potentials put them, and those tagged 2 moved as one body. The undoped stacks' and crystalline oxides' values were calculated beforehand in the DFT code, with the same PAW files. A threshold shift is the vacuum step of a blank, which is the same stack with a layer of HfO₂, less this stack's.", "check_against_measurements": "This method missed its check: for six elements, differences between mean shifts were 0.32 V off, where 0.25 was allowed and predicting no change gives 0.44. That supports a large change's direction, and not its size. The other quantities are unchecked. No measured shift was compared for Mo. Measured with Ti alone, in other stacks: about +0.25 V for 1 nm of its oxide (Maeng et al., Applied Physics Letters 96, 082905, 2010).", "limits": "There is no silicon channel, gate metal or fixed charge, and the layer was put at the interface by hand. The potentials have no explicit long-range electrostatics. PET-MAD's energies favour large dipoles more than r²SCAN's do, so it probably exaggerates differences between layers. The slab's free faces can set its gap. The melt's height is fixed by an assumed volume for each oxide, which the added thickness mostly repeats.", "note": "This is one small glass. Its step scatters from glass to glass by 0.6 to 1.2 V, depending on the layer, so only the mean of many is a prediction. A state's shares are as the DFT code divides it among the atoms, and another division would give other shares.", "zero_of_the_shifts": "The blank only adds HfO₂ to HfO₂, which should shift nothing, yet its vacuum step lies 0.26 ± 0.05 V from that of the stack with no layer, for an unknown cause. So the zero of these shifts is unsure by about that much, and those from the blank were mostly more negative than the measured ones.", "threshold_shift_of_all_cells_V": {"mean": -0.298, "standard_error": 0.073, "cells": 119, "mean_from_the_stack_with_no_layer": -0.015}, "r2SCAN": {"vacuum_step_hafnia_less_silica_eV": 0.039, "slab_gap_eV": 0.985, "highest_filled_state_shares": {"O": 0.95, "Si": 0.0, "Hf": 0.05, "Mo": 0.0, "Ti": 0.0}, "lowest_empty_state_shares": {"O": 0.38, "Si": 0.03, "Hf": 0.0, "Mo": 0.58, "Ti": 0.0}, "threshold_shift_V": -1.658, "largest_force_left_eV_per_angstrom": 0.295, "dopants": {"Mo": {"effective_coordination_number": 3.92, "oxygen_bond_angstrom": 1.778, "share_of_its_oxygens_on_Si": 0.25, "share_of_its_oxygens_on_Hf": 0.29}, "Ti": {"effective_coordination_number": 4.51, "oxygen_bond_angstrom": 1.861, "share_of_its_oxygens_on_Si": 0.44, "share_of_its_oxygens_on_Hf": 0.11}}, "Si_O_Si_bridges": 43, "oxygens_on_one_Si": 10, "O_O_bonds": 0}, "structure_from_the_learned_potentials": {"cell_angstrom": [10.5, 10.5, 31.0], "elements": "O O O O O O Si Si O Si Si O Si Si O O O Si O O O O O Si O Si O O O O O O Si O O Si Si Si O Si O O O O Si O O O Si O O Si Si Si O Si O O O Si O Si O O O Si O O O Si O O O Hf O Hf O O Hf O O O O O Hf Hf O O O O O O Hf O Hf O O O O Hf O O O O O O Hf Hf Hf Hf O O Hf O O O Hf Hf O O O Hf O O O Hf Hf Hf O Hf O O O Hf Hf O O Hf O O O O O Hf O Mo O O O Mo Mo O O O O Mo O O O O Mo O O O O O O Mo O Ti O O Ti O", "tags": "010010110101110000001111100001100101110110010101000011100010001111111111211221122212122212112112111122211112121122222122212122222121121112112111111111111111111111111111111111", "positions_angstrom": [[6.141, 8.973, 7.704], [8.238, 3.035, 13.737], [9.391, 1.949, 9.464], [10.166, 5.298, 6.658], [1.05, 7.726, 10.225], [6.963, 2.756, 8.817], [8.321, 3.202, 9.584], [0.053, 0.001, 12.674], [1.742, 6.793, 5.886], [4.515, 8.757, 10.84], [8.683, 5.002, 7.264], [9.373, 0.367, 11.593], [7.46, 3.957, 12.589], [5.757, 0.311, 14.356], [5.403, 3.307, 6.859], [3.148, 7.397, 8.063], [1.824, 9.548, 8.387], [3.17, 6.574, 6.658], [3.683, 3.306, 8.837], [4.172, 9.455, 9.453], [5.948, 9.363, 11.329], [8.198, 1.452, 16.789], [9.543, 6.199, 10.76], [2.936, 4.027, 10.187], [4.675, 7.204, 10.484], [0.199, 6.823, 6.408], [8.494, 9.266, 6.98], [4.538, 7.1, 5.93], [6.724, 8.22, 5.409], [2.36, 2.726, 10.953], [3.423, 2.674, 13.308], [7.877, 6.436, 7.043], [0.592, 8.653, 8.974], [1.647, 5.114, 10.275], [10.077, 9.801, 9.458], [9.067, 0.413, 9.95], [0.875, 7.604, 13.691], [6.652, 8.723, 12.645], [7.638, 0.006, 9.218], [8.169, 6.396, 11.595], [6.975, 9.968, 13.656], [3.407, 5.007, 6.91], [8.854, 4.558, 8.838], [0.821, 6.429, 12.553], [5.357, 8.448, 6.347], [5.554, 7.757, 13.357], [4.016, 9.436, 6.689], [4.296, 10.35, 13.935], [8.147, 7.855, 6.198], [7.968, 3.675, 6.579], [6.979, 1.038, 6.871], [7.304, 10.127, 7.692], [2.111, 2.256, 12.452], [5.294, 5.777, 10.289], [5.872, 4.019, 12.893], [4.506, 4.257, 7.825], [0.11, 7.644, 7.81], [5.345, 5.358, 8.739], [7.975, 7.903, 12.158], [3.329, 9.028, 8.138], [9.567, 7.525, 5.43], [6.842, 2.643, 7.207], [7.934, 3.347, 11.164], [3.464, 4.078, 18.025], [3.404, 8.849, 11.987], [4.895, 3.125, 13.863], [4.201, 4.736, 10.943], [5.942, 0.232, 15.97], [6.844, 5.853, 10.791], [0.684, 6.313, 10.929], [0.253, 8.959, 12.997], [1.489, 0.755, 12.414], [10.291, 3.547, 25.589], [3.28, 9.225, 20.345], [1.583, 8.07, 20.026], [10.29, 10.238, 24.064], [5.04, 9.12, 23.777], [6.745, 5.238, 21.925], [4.99, 6.582, 21.451], [5.039, 6.398, 23.577], [5.04, 3.868, 23.767], [6.788, 3.548, 25.587], [3.207, 0.014, 21.945], [8.54, 9.123, 23.771], [5.03, 1.408, 21.467], [6.79, 4.986, 24.057], [10.292, 6.354, 25.529], [10.288, 1.104, 25.541], [6.802, 2.548, 21.782], [1.539, 9.118, 23.772], [10.259, 7.757, 21.679], [3.29, 5.21, 21.909], [1.539, 7.646, 25.161], [3.316, 7.76, 21.813], [3.282, 3.94, 20.255], [8.541, 3.873, 23.775], [4.864, 7.92, 19.805], [1.559, 2.835, 19.909], [10.33, 3.206, 15.694], [6.574, 9.111, 20.092], [5.048, 1.147, 23.58], [8.54, 6.4, 23.575], [3.287, 8.794, 25.591], [6.968, 10.445, 21.726], [5.0, 2.762, 19.979], [0.248, 1.038, 17.593], [6.697, 3.968, 20.269], [1.54, 2.399, 25.166], [8.513, 6.672, 21.424], [5.039, 7.647, 25.164], [0.787, 3.095, 13.098], [7.454, 0.038, 18.714], [10.292, 4.984, 24.058], [3.29, 6.351, 25.533], [1.544, 6.395, 23.575], [10.288, 8.795, 25.588], [3.29, 10.232, 24.063], [10.377, 9.182, 20.186], [6.789, 6.354, 25.532], [6.79, 8.796, 25.59], [8.541, 1.152, 23.58], [1.493, 1.419, 21.402], [1.542, 3.866, 23.771], [8.524, 8.287, 19.933], [3.291, 3.545, 25.588], [3.291, 4.984, 24.058], [8.539, 7.65, 25.159], [5.041, 2.4, 25.162], [3.292, 1.103, 25.532], [8.531, 1.381, 21.45], [1.536, 1.146, 23.583], [6.711, 7.725, 21.592], [3.249, 2.496, 21.732], [6.79, 10.238, 24.065], [10.432, 4.152, 20.179], [10.33, 10.469, 21.914], [2.355, 7.099, 17.132], [8.54, 2.4, 25.166], [4.981, 10.453, 20.084], [10.18, 2.616, 21.545], [6.794, 1.105, 25.54], [10.066, 0.781, 14.106], [9.83, 3.388, 18.27], [1.548, 6.663, 21.501], [2.397, 7.669, 14.152], [1.974, 0.204, 17.538], [5.034, 5.236, 19.959], [10.325, 5.286, 21.918], [5.001, 6.174, 17.069], [9.169, 1.752, 18.238], [7.179, 9.918, 17.051], [3.257, 9.362, 18.178], [1.58, 5.326, 19.972], [3.016, 1.516, 17.343], [8.021, 2.434, 19.672], [0.628, 7.443, 16.944], [0.087, 7.338, 15.108], [4.336, 8.436, 15.737], [4.681, 3.875, 15.288], [1.679, 0.096, 19.807], [4.874, 4.432, 17.084], [8.517, 5.15, 20.048], [8.185, 5.373, 12.864], [9.543, 0.583, 19.738], [1.804, 10.023, 15.975], [0.252, 8.877, 17.961], [5.866, 1.866, 14.027], [9.929, 2.587, 14.211], [6.308, 3.874, 17.877], [3.918, 8.556, 13.766], [8.486, 9.154, 16.304], [10.315, 6.181, 17.705], [4.217, 7.965, 17.337], [6.146, 8.602, 17.746]]}, "structure_after_r2SCAN": {"cell_angstrom": [10.5, 10.5, 31.0], "elements": "O O O O O O Si Si O Si Si O Si Si O O O Si O O O O O Si O Si O O O O O O Si O O Si Si Si O Si O O O O Si O O O Si O O Si Si Si O Si O O O Si O Si O O O Si O O O Si O O O Hf O Hf O O Hf O O O O O Hf Hf O O O O O O Hf O Hf O O O O Hf O O O O O O Hf Hf Hf Hf O O Hf O O O Hf Hf O O O Hf O O O Hf Hf Hf O Hf O O O Hf Hf O O Hf O O O O O Hf O Mo O O O Mo Mo O O O O Mo O O O O Mo O O O O O O Mo O Ti O O Ti O", "tags": "010010110101110000001111100001100101110110010101000011100010001111111111211221122212122212112112111122211112121122222122212122222121121112112111111111111111111111111111111111", "positions_angstrom": [[6.141, 8.973, 7.704], [8.596, 3.01, 13.727], [9.391, 1.949, 9.464], [10.166, 5.298, 6.658], [1.059, 7.699, 10.196], [6.963, 2.756, 8.817], [8.323, 3.199, 9.591], [0.157, -0.076, 12.615], [1.742, 6.793, 5.886], [4.619, 8.766, 10.831], [8.683, 5.002, 7.264], [9.44, 0.354, 11.592], [7.623, 3.842, 12.669], [6.094, -0.076, 14.571], [5.403, 3.307, 6.859], [3.148, 7.397, 8.063], [1.824, 9.548, 8.387], [3.17, 6.574, 6.658], [3.683, 3.306, 8.837], [4.172, 9.455, 9.453], [6.09, 9.337, 11.275], [8.49, 0.617, 17.147], [9.643, 6.032, 10.712], [3.035, 4.011, 10.236], [4.752, 7.21, 10.447], [0.199, 6.823, 6.408], [8.494, 9.266, 6.98], [4.538, 7.1, 5.93], [6.724, 8.22, 5.409], [2.48, 2.775, 11.111], [3.763, 2.248, 13.314], [7.877, 6.436, 7.043], [0.592, 8.653, 8.974], [1.763, 5.098, 10.214], [10.077, 9.801, 9.458], [9.074, 0.413, 9.96], [0.975, 7.516, 13.612], [6.82, 8.594, 12.53], [7.638, 0.006, 9.218], [8.26, 6.289, 11.514], [7.237, 9.685, 13.658], [3.407, 5.007, 6.91], [8.854, 4.558, 8.838], [0.912, 6.334, 12.481], [5.357, 8.448, 6.347], [5.738, 7.562, 13.156], [4.016, 9.436, 6.689], [4.587, 10.018, 14.198], [8.147, 7.855, 6.198], [7.968, 3.675, 6.579], [6.979, 1.038, 6.871], [7.304, 10.127, 7.692], [2.351, 2.104, 12.549], [5.361, 5.775, 10.29], [6.074, 3.702, 13.107], [4.506, 4.257, 7.825], [0.11, 7.644, 7.81], [5.345, 5.358, 8.739], [8.144, 7.834, 11.962], [3.329, 9.028, 8.138], [9.567, 7.525, 5.43], [6.842, 2.643, 7.207], [7.973, 3.304, 11.178], [3.691, 3.175, 18.296], [3.582, 8.888, 12.028], [5.165, 2.694, 14.037], [4.319, 4.71, 10.978], [6.332, -0.371, 16.132], [6.928, 5.801, 10.704], [0.764, 6.253, 10.873], [0.367, 8.877, 12.896], [1.59, 0.679, 12.336], [10.552, 2.576, 25.891], [3.583, 8.248, 20.607], [1.844, 7.147, 20.334], [10.551, 9.266, 24.365], [5.301, 8.148, 24.078], [7.006, 4.277, 22.216], [5.272, 5.645, 21.766], [5.3, 5.426, 23.879], [5.302, 2.896, 24.069], [7.049, 2.577, 25.888], [3.43, -0.958, 22.217], [8.801, 8.151, 24.073], [5.289, 0.479, 21.768], [7.051, 4.015, 24.359], [10.553, 5.382, 25.831], [10.549, 0.133, 25.842], [7.067, 1.6, 22.065], [1.8, 8.146, 24.074], [10.518, 6.806, 21.964], [3.545, 4.257, 22.198], [1.8, 6.674, 25.462], [3.585, 6.805, 22.09], [3.545, 2.997, 20.553], [8.802, 2.901, 24.076], [5.241, 7.024, 20.182], [1.814, 1.882, 20.238], [10.344, 2.769, 15.965], [6.873, 8.196, 20.52], [5.308, 0.175, 23.881], [8.801, 5.429, 23.876], [3.548, 7.822, 25.893], [7.236, 9.504, 22.07], [5.268, 1.833, 20.26], [0.574, 0.231, 17.913], [6.952, 3.045, 20.57], [1.801, 1.427, 25.467], [8.781, 5.719, 21.746], [5.3, 6.675, 25.465], [1.206, 2.928, 13.48], [7.579, -0.944, 19.012], [10.553, 4.013, 24.359], [3.551, 5.38, 25.834], [1.805, 5.423, 23.876], [10.549, 7.824, 25.89], [3.551, 9.26, 24.364], [10.621, 8.226, 20.459], [7.05, 5.383, 25.834], [7.051, 7.824, 25.891], [8.802, 0.181, 23.882], [1.772, 0.446, 21.714], [1.803, 2.894, 24.072], [8.767, 7.335, 20.24], [3.552, 2.574, 25.89], [3.552, 4.012, 24.36], [8.8, 6.679, 25.461], [5.302, 1.429, 25.464], [3.553, 0.132, 25.834], [8.811, 0.451, 21.761], [1.797, 0.174, 23.884], [7.01, 6.779, 21.996], [3.522, 1.548, 22.024], [7.051, 9.266, 24.366], [10.697, 3.2, 20.526], [10.607, 9.514, 22.183], [2.418, 6.398, 16.908], [8.801, 1.428, 25.468], [5.246, 9.534, 20.4], [10.444, 1.653, 21.881], [7.055, 0.134, 25.842], [10.216, 0.634, 14.093], [10.115, 2.549, 18.571], [1.812, 5.724, 21.8], [2.502, 7.562, 14.024], [2.215, -0.683, 17.9], [5.288, 4.31, 20.256], [10.583, 4.336, 22.23], [5.06, 5.439, 17.358], [9.47, 0.904, 18.557], [7.32, 9.076, 17.319], [3.5, 8.385, 18.421], [1.81, 4.391, 20.261], [3.325, 0.547, 17.603], [8.306, 1.535, 19.971], [0.723, 6.96, 16.816], [0.164, 7.19, 14.97], [4.521, 7.716, 15.606], [4.819, 3.297, 15.506], [1.963, -0.831, 20.03], [5.042, 3.68, 17.348], [8.785, 4.214, 20.347], [8.203, 5.333, 12.834], [9.76, -0.366, 20.003], [1.926, 9.059, 16.358], [0.46, 8.004, 18.274], [6.21, 1.497, 14.25], [10.186, 2.416, 14.36], [6.505, 3.113, 18.059], [4.119, 8.306, 13.772], [8.679, 8.303, 16.653], [10.34, 5.576, 17.165], [4.269, 7.185, 17.195], [6.148, 7.797, 17.671]]}, "run_times": ["melt and quench of 2 cells with the learned potential PET-MAD, 64 runs (174 atoms): 2,381 to 6,620 s each on 4 vCPUs (AMD EPYC, Intel Xeon).", "r²SCAN relaxation, 127 runs (174 atoms): 99 to 1,526 s each on 16 vCPUs (AMD EPYC, Intel Xeon).", "HSE06 single point, 4 runs (174 atoms): 614 to 946 s each on 16 vCPUs (AMD EPYC, Intel Xeon)."]}